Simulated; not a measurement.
{"step": "Al(Me-amd)* → Al* + Me-amd*", "abbreviations": {"Me-amd": "N,N'-dimethylacetamidinate, C4H9N2"}, "face": "Rh(111)", "about": "Part of a network of reactions for the thermal atomic layer deposition of Rh on itself. The slab was cut from the crystal at rev-vdW-DF2's lattice (a = 3.811 Å), and is 6.6 Å thick, with its lowest 50% of atoms held. In rev-vdW-DF2's tests of this slab with Cl, CO and an adatom, a finer k-mesh than the energies' moved an energy of adsorption by up to 0.01 eV (0.6%), a wider cell (where the site was the same) by 0.04 eV (2.1%), and more held layers by 0.06 eV (3.0%), where the percentages are of those energies' mean size. The clean slab has no moment in rev-vdW-DF2, but r²SCAN+rVV10 has a magnetic state that is 3 meV an atom lower, which isn't used.", "method": "Plane-wave PAW DFT in our DFT code. rev-vdW-DF2 made the structures and vibrations, from starts that learned potentials proposed, and r²SCAN+rVV10, optB88-vdW and RPBE are single points on those structures. optB88-vdW is close kin to rev-vdW-DF2, so their agreement shows little, and RPBE has no dispersion, so it binds large fragments too weakly. A star marks what is adsorbed. Each fragment is alone in its cell on a clean face, where a film that grows is crowded and rough. Energies are electronic, with no zero-point energy unless they say so. The slab is Rh64, with its lowest 32 atoms held, in a cell of 1.01 nm² by 25 Å, with a dipole correction. Its k-mesh is 2×2 shifted for structures and 3×3 shifted for energies, which are extrapolated from a Gaussian smearing of 0.2 eV. Each energy had a search for lower electronic states. rev-vdW-DF2's also tested for a magnet, and the other methods have spin only where it found one. Wavenumbers are with the slab held still, so by the reduced mass the stretch of a bond to one of its atoms is too low, by up to about half where that atom is much the lighter. Reactants and products are each at their lowest found, and apart, from runs that aren't among those timed here. Atoms count as bonded within 1.22 times the sum of their covalent radii plus 0.1 Å, and hollows of different stacking aren't told apart.", "search": "The learned potential PET-MAD began 32 scans, and refined the lowest, which it also tried at 24 other places. Another learned potential climbed from 32 copies of the lowest tops. DFT tried 1 of the lowest paths, and a lower one may exist. Moves between sites and conformers are taken to be faster than the step. One calculator jumped between all these structures, which is the likely cause of any warning on its trajectory's energy.", "known_errors": ["Against 15 barriers of small molecules on Ru, Rh, Ir and NiAl, derived from measurements (three are those of functionals that match molecular beams, one of them RPBE), the mean absolute error was 0.41 eV (46% of the mean size) in rev-vdW-DF2, 0.50 (55%) in r²SCAN+rVV10, 0.35 (39%) in optB88-vdW and 0.16 (18%) in RPBE. On average rev-vdW-DF2 put the 7 from the gas 0.56 eV (77%) too low, the 5 splittings on the surface 0.29 eV (31%) too low and the 3 recombinations 0.28 eV (22%) too high. In rev-vdW-DF2, 29 differences between them of over 0.2 eV (0.87 on average) were 58% off, and 86% had the right sign. So rev-vdW-DF2 missed our pass mark (0.2 eV and 25%, with differences under 50% off and 85% right in sign). RPBE met it. Trends between faces are barely tested. No measured case had a halogen, a precursor or a large ligand, or was on Mo or a silicide.", "In all 26 whole reactions that were checked against tabulated enthalpies (of metal halides, carbonyls and RuO₄), all four methods put the way from the gaseous precursor to the film too far uphill, by a mean 1.6 to 1.9 eV a molecule (47% to 57% of the mean size). Their spread doesn't show this error, and how it's shared among the steps is unknown.", "A random 162 steps were searched again on PET-MAD alone, about three times as hard and from another seed. In rev-vdW-DF2 its top was over 0.1 eV lower (about 14% of a typical barrier) in 24, and that much higher in 11. Only 10 of the lower ones were converged saddles that lead to the products, and those were at most 0.5 eV lower.", "As a test of the program alone, VASP made r²SCAN+rVV10 single points on the same structures for 1099 steps of smaller fragments without spin. Its barriers differed from our DFT code's by a mean 0.004 eV (0.6% of their mean size), and by at most 0.03."], "outcome": "The top is a saddle that was converged on DFT's forces, with a negative curvature along its mode. DFT relaxations from its two sides gave the structures before and after it. Those could stop at 0.05 eV/Å, so either may be a shelf and no true minimum.", "top_above_the_reactants_eV": {"rev-vdW-DF2": 0.74, "r²SCAN+rVV10": 0.75, "optB88-vdW": 0.79, "RPBE": 1.63, "range": "0.89 eV, 91% of their mean size (0.05 eV without RPBE)"}, "reaction_energy_eV": {"rev-vdW-DF2": 0.51, "r²SCAN+rVV10": 0.47, "optB88-vdW": 0.58, "RPBE": 1.34, "range": "0.87 eV, 120% of their mean size (0.11 eV without RPBE)", "signs": "agree"}, "rates": {"about": "By transition-state theory, at kT/h over the highest in free energy of the top and the two sides, with no tunnelling, diffusion or count of equivalent paths. Where two fragments meet, a constant is per site, and is to be multiplied by both coverages. The adsorbate's atoms vibrate harmonically on a rigid slab, with imaginary modes and those under 50 cm⁻¹ raised to that, which understates the entropy of what is loosely bound.", "°C": [200, 300, 400], "forward": {"rev-vdW-DF2_zero_point_change_to_the_top_eV": 0.0, "rev-vdW-DF2_prefactor_over_the_top_at_300_°C_per_s": "2.5e+10", "log10_rate_constant_per_s": {"rev-vdW-DF2": [2.6, 3.9, 4.9], "r²SCAN+rVV10": [2.5, 3.8, 4.8], "optB88-vdW": [2.0, 3.4, 4.4], "RPBE": [-6.9, -3.9, -1.8], "range": [9.5, 7.8, 6.7], "range_without_RPBE": [0.6, 0.5, 0.5]}}, "backward": {"rev-vdW-DF2_zero_point_change_to_the_top_eV": 0.0, "rev-vdW-DF2_prefactor_over_the_top_at_300_°C_per_s": "1.4e+12", "log10_rate_constant_per_s": {"rev-vdW-DF2": [9.8, 10.2, 10.5], "r²SCAN+rVV10": [9.3, 9.8, 10.1], "optB88-vdW": [9.9, 10.3, 10.5], "RPBE": [9.2, 9.7, 10.0], "range": [0.7, 0.6, 0.5], "range_without_RPBE": [0.6, 0.5, 0.4]}}}, "in_rev-vdW-DF2": {"apart": {"Al(Me-amd)*": "Al to 3 Rh", "Al*": "Al to 3 Rh", "Me-amd*": "N to 1 Rh (×2)"}, "along_the_path": {"before": {"eV_against_the_top_on_the_structures_mesh": -0.21, "parting_Al1–N12_Å": 1.98, "bonded": "Al to 3 Rh; N to 1 Rh (×2)"}, "top": {"eV_against_the_top_on_the_structures_mesh": 0.0, "parting_Al1–N12_Å": 2.55, "bonded": "Al to 3 Rh; N to 1 Rh (×2)"}, "after": {"eV_against_the_top_on_the_structures_mesh": -0.11, "parting_Al1–N12_Å": 3.38, "bonded": "Al to 3 Rh; N to 1 Rh (×2)"}}, "at_the_top": {"bonds_to_the_slab_Å": {"Al1–Rh(s)": [2.38, 2.39, 2.68], "N6–Rh(s)": [2.06], "N12–Rh(s)": [2.1]}, "own_bonds_Å": {"C2–N6": 1.47, "N6–C7": 1.32, "C7–C8": 1.51, "C7–N12": 1.37, "N12–C13": 1.47}, "bader_charge_e": 0.84, "bader_charges_e": {"Al1": 1.2, "C2": 0.32, "N6": -1.07, "C7": 0.99, "C8": 0.02, "N12": -1.1, "C13": 0.3}, "work_function_eV": {"clean": 5.43, "with_it": 3.86}, "d_band_centre_of_the_bonded_atoms_when_clean_eV": -1.77, "largest_move_of_a_slab_atom_Å": 0.14, "wavenumbers_cm-1": "131i 60 78 101 102 129 188 210 215 242 245 264 295 302 372 439 516 534 611 802 950 999 1012 1067 1076 1092 1119 1121 1316 1350 1366 1388 1402 1413 1418 1423 1437 1457 1501 2882 2884 2936 2941 2950 2963 2974 3013 3083", "structure_Å": "Al1 0.00 0.00 1.86; C2 4.26 -1.86 2.92; H3 3.72 -2.12 3.84; H4 5.30 -1.58 3.15; H5 4.29 -2.76 2.29; N6 3.56 -0.80 2.18; C7 3.09 0.24 2.83; C8 3.42 0.46 4.29; H9 3.76 1.49 4.44; H10 4.22 -0.21 4.63; H11 2.54 0.31 4.93; N12 2.26 1.13 2.22; C13 1.95 2.38 2.95; H14 1.59 2.19 3.97; H15 1.14 2.90 2.41; H16 2.82 3.05 2.98; Rh(s) -1.75 -0.98 0.08; Rh(s) 1.00 -1.06 -0.02; Rh(s) -0.43 1.44 0.00; Rh(s) 3.66 -0.97 0.12; Rh(s) 2.30 1.34 0.14"}}, "run_times": ["a search for a fragment's poses with the learned potential PET-MAD (80 atoms): 1,245 s on 16 vCPUs (Intel Xeon).", "a search for a step's saddles with the learned potential PET-MAD (80 atoms): 2,328 s on 16 vCPUs (Intel Xeon).", "rev-vdW-DF2 search for a saddle and its ends in our DFT code, with the learned potential PET-MAD choosing the steps (80 atoms): 602 s on 16 vCPUs (Intel Xeon).", "rev-vdW-DF2 relaxation of a slab in our DFT code (64 atoms): 27 s on 16 vCPUs (AMD EPYC).", "rev-vdW-DF2 single point on a slab in our DFT code, with a search for lower electronic states, 3 runs (64 to 80 atoms): 18 to 966 s each on 16 vCPUs (AMD EPYC, Intel Xeon).", "r²SCAN+rVV10 single point on a slab in our DFT code, with a search for lower electronic states, 2 runs (64 to 80 atoms): 101 to 137 s each on 16 vCPUs (AMD EPYC).", "optB88-vdW single point on a slab in our DFT code, with a search for lower electronic states, 2 runs (64 to 80 atoms): 40 to 67 s each on 16 vCPUs (AMD EPYC).", "RPBE single point on a slab in our DFT code, with a search for lower electronic states, 2 runs (64 to 80 atoms): 29 to 187 s each on 16 vCPUs (AMD EPYC, Intel Xeon).", "searches for saddles and their ends with a learned potential, and not DFT (80 atoms): 22 s on one shared H100.", "rev-vdW-DF2 force constants of an adsorbate by finite differences in our DFT code, 3 runs (80 atoms): 562 to 654 s each on 16 vCPUs (AMD EPYC, Intel Xeon)."]}